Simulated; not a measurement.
{"formula": "LiVO2(TeO3)", "space_group": "P2_12_12_1", "property": "point defect", "of": {"defect": "V vacancy"}, "method": {"name": "r²SCAN supercell at one k-point, searched from several starting structures in PBEsol, corrected for its size, and set against HSE06's band edges", "program": "VASP 6.6.1, with our DFT code for the band edges and the permittivity, and pydefect 0.10.1 for the correction"}, "notes": ["Charges from +3 to −5 were calculated, in a supercell of 64 atoms whose images lie 9.8 Å apart. There, at one mean-value k-point, away from Γ, VASP relaxed 79 defect structures with PBEsol, and then, with r²SCAN, the best at each charge that the defect held. A relaxation stops, often at its first step in the second functional, once it is predicted to gain under 4 meV more in the first or 8 meV in the second, and that gain is counted. One that runs out of steps may have up to 50 meV left. The size correction (after Kumagai and Oba) uses a static permittivity of 11 to 21 by axis.", "The remaining notes are on the crystal's structure and ground state.", "In a chromate or an alkali metal's vanadate, the gap in r²SCAN can be too wide, as four were by 15 to 23% in our tests."], "caution": "Some of these results are doubtful; see the notes after them.", "structure": {"cell": {"a": 5.132, "b": 8.331, "c": 9.577}, "sites": [["Li", "4a", 0.037, 0.1195, 0.0262], ["V", "4a", 0.0419, 0.4767, 0.1482], ["Te", "4a", 0.037, 0.1845, 0.6466], ["O", "4a", 0.1589, 0.508, 0.3094], ["O", "4a", 0.1647, 0.0238, 0.5312], ["O", "4a", 0.1843, 0.6758, 0.0811], ["O", "4a", 0.2156, 0.1006, 0.8077], ["O", "4a", 0.2124, 0.3244, 0.0897]], "relaxed_in": "r²SCAN", "starting_structure": "a calculated one from the Materials Project"}, "values": {"host_band_gap_eV": 4.02, "stable_charges": null, "transition_levels": [{"charges": "+1/0", "above_valence_band_eV": null, "below_conduction_band_eV": null}, {"charges": "0/-1", "above_valence_band_eV": 1.49, "below_conduction_band_eV": 2.53}, {"charges": "-1/-3", "above_valence_band_eV": 2.04, "below_conduction_band_eV": 1.98}, {"charges": "-3/-5", "above_valence_band_eV": 3.04, "below_conduction_band_eV": 0.98}], "formation_energy_with_fermi_level_at_valence_band_top_eV": {"+1": null, "0": 5.3, "-1": 6.79, "-2": 9.15, "-3": 10.87, "-5": 16.96}, "formation_energy_with_fermi_level_in_mid_gap_eV": 4.78, "growth_for_these_energies": {"favours_the_defect": "most", "chemical_potentials_from_elements_at_0_K_eV": {"V": -6.12}, "in_equilibrium_with": ["O₂ gas at 1000 K and 1 bar", "solid TeO₂ from the Materials Project", "solid Li₃VO₄ from the Materials Project"]}, "opposite_growth": {"chemical_potentials_from_elements_at_0_K_eV": {"V": -4.85}, "in_equilibrium_with": ["elemental Te", "solid LiV₂O₅ from the Materials Project"], "adds_to_formation_energy_eV": 1.27}, "unpaired_electrons": {"+1": 0, "0": 1, "-1": 2, "-3": 0, "-5": 0}, "capture_of_a_carrier": {"charge_before": -2, "captures": "electron", "zero_phonon_line_eV": 2.31, "relaxation_energy_eV": 1.43, "mean_phonon_energy_meV": 49, "huang_rhys_factor": 29.0, "classical_barrier_to_nonradiative_capture_eV": 0.14, "emission_peak_if_radiative_eV": 0.88, "emission_width_at_300_K_eV": 0.72}}, "ground_state": {"method": "r²SCAN", "program": "our DFT code", "energy_above_hull_meV_per_atom": 0, "magnetic_order": "none"}, "notes_on_the_results": {"notes": ["Aligned by the mean electrostatic potential, HSE06's valence-band top lies 0.52 eV below r²SCAN's, and its conduction-band bottom 0.55 eV above r²SCAN's, whose gap is 2.95 eV with the supercell's settings. These values leave out spin–orbit coupling, which hardly changes the ground state's gap. Unless it is said below, a deep level stays put while those edges move, so its depth changes by that edge's shift.", "The level (−1/−3) takes more than one electron at once (negative U), and there the charge −2 lies 0.33 eV higher. The level (−3/−5) takes more than one electron at once (negative U), and there the charge −4 lies 0.47 eV higher with its hole self-trapped (and its self-interaction taken out).", "At a charge of −5, one Te atom nearby moves 1.0 Å towards the site, and then has 3 O at 1.81 to 1.97 Å. At a charge of −3, one O atom nearby moves 2.1 Å away from the site, and then has 1 Te at 1.83 Å and 1 Li at 2.03 Å. At a charge of −1, with two unpaired electrons and 90% of the atoms' spin on two O, one O atom nearby moves 1.6 Å, into the empty site, and then has 1 O at 1.23 Å. At a charge of 0, with one unpaired electron and 94% of the atoms' spin on three O, one O atom nearby moves 1.7 Å, into the empty site, and then has 2 O at 1.33 to 1.39 Å. At a charge of +2, with one unpaired electron and 93% of the atoms' spin on three O, one O atom nearby moves 1.7 Å, into the empty site, and then has 2 O at 1.34 to 1.38 Å.", "At a charge of −2 the defect can capture an electron from the conduction-band bottom, which frees 2.31 eV. The atoms then move, by 5.0 amu^½ Å in mass-weighted distance, and give 1.43 eV to phonons, so the emission peaks at 0.88 eV. Of that relaxation, 0.40 eV is the correction for the cell's size, mostly for the ions' polarisation beyond it. The motion and its forces are only those within the cell. By the forces that set off that motion, the phonons' mean energy is 49 meV, and so the Huang–Rhys factor is 29. That makes the band 0.62 eV wide at half its height in the cold, and 0.72 eV at 300 K. The two states' parabolas cross 0.14 eV up, which is the classical barrier to capture without light. Any error in HSE06's gap passes into these energies. This capture is at the level (−2/−3), 1.71 eV above the valence-band top and 2.31 eV below the conduction-band bottom. That isn't among the levels above, since the state at a charge of −2 misses being stable by 0.33 eV where it comes nearest. In that state, with one unpaired electron and 71% of the atoms' spin on one O, one O atom nearby moves 2.1 Å, and then has 1 Te at 1.84 Å and 1 Li at 2.08 Å. Stiff modes rule the phonons' mean energy, so the Huang–Rhys factor is a lower bound. The electron is taken from its band's edge, though by this method it first traps itself in this crystal, by 1.10 eV, which would lower the zero-phonon line by as much. In our tests in GaN, this method's emission peaks were 0.15 to 0.9 eV too low.", "At a charge of +3, −3 and −5 at least one starting structure didn't settle, or rearranged the whole cell, and is left out. At a charge of −3 or above, the vacancy's holes can bond the anions around it in many ways. So further starting structures brought those anions together, or moved one towards the empty site. The most promising new structures, if any, were also relaxed in r²SCAN, and count where it finds them clearly lower. A still lower one isn't ruled out. At a charge of −5 the correction for the cell's size is 3.3 eV. It takes the charge as a point, and hasn't been tested here at so high a charge, so what rests on that state is less sure than usual.", "At a charge of +2, but for the move of the valence-band top to HSE06's, holes are bound hardly more deeply than in the perfect crystal, if at all, and may lie on the host. So that charge isn't counted. The closed shell at a charge of +1 came out unstable beside a stable open one, from whose structure it wasn't started. So a lower form or spin of it may have been missed, and its energy and levels aren't settled. Whether a charge more positive than +1 is stable isn't known, since that turns on an energy that this method can't give.", "These numbers aren't settled, and are only for information. The charges that came out stable are +3, +2, 0, −1, −3 and −5. With the Fermi level at the valence-band top, the formation energy came out at 1.47 eV at a charge of +3, 2.67 eV at +2 and 4.26 eV at +1. Counted from the valence-band top, the runs put the level (+3/+2) at 1.21 eV and the level (+2/0) at 1.31 eV.", "With the Fermi level at the valence-band top, the formation energy is 14.39 eV at a charge of −4. By these runs that charge is never stable.", "O₂ is taken as no richer than at 1000 K and 1 bar, and all else is at 0 K. With the Fermi level less than 0.63 eV below the conduction-band bottom its energy is below zero, so it would form until it had pushed the Fermi level back.", "The size correction reaches 3.3 eV, so the energy at a charge of −3 and −5 is less sure. By this method, the last electron at a charge of −5 is bound hardly more deeply, if at all, than one that traps itself in the perfect crystal, which gains 1.10 eV with its self-interaction avoided. So it may belong or pass to the host, and that charge may not be stable. Its structure at a charge of +1 isn't described here, and may differ by bonds that are broken or made. Each charge's spin was chosen at a k-point that splits degenerate levels, and in PBEsol unless another came close there, so a higher one may be the true one. Only the nearest neighbours are listed, so longer bonds may be left out. In such a compound of V, HSE06's gap may be too wide as well as too narrow, and the levels' depths err with it. The edges' error also passes into the formation energies of charged states, and of those with a shallow or localised carrier.", "The remaining notes are on the crystal's structure and ground state.", "Learned potentials relaxed some other structures of this formula and put them higher, and DFT didn't calculate them, so one may still be lower."], "on_the_method": {"known_error": "This sort of defect wasn't checked systematically, but donors' levels deeper than 0.1 eV were 0.4 eV from measured ones on average, and anion vacancies' 0.6 eV; formation energies were 0.5 eV off for Schottky and Frenkel pairs, nearly all in halides, and a like calculation of neutral oxygen vacancies was 0.8 eV off."}}, "run_times": {"this_property": ["Our DFT code, r²SCAN single point (32 atoms, 24 k-points): 14 s on 4 vCPUs (Intel Xeon).", "Our DFT code, HSE06 single point (32 atoms, 45 k-points): 3.2 min on 16 vCPUs (Intel Xeon).", "Our DFT code, r²SCAN single point with band energies (32 atoms, 54 k-points, bands at 4 k-points): 7 s on 16 vCPUs (AMD EPYC).", "Our DFT code, r²SCAN DFPT Γ-point phonons, permittivity and Born charges with their ground state (32 atoms, 24 k-points, further k-points of its own for the field's response): 2.3 min on 16 vCPUs (Intel Xeon).", "pydefect, finite-size charge corrections, 103 runs: 1 to 4 s each on 4 vCPUs, summing to 4.2 min.", "Its runs, timed or not, include those on the perfect crystal, and any on an element, but not those behind its hull of competing phases."]}}